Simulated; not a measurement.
{"formula": "Ba6RhPdIn", "space_group": "P312", "property": "electric field gradients and quadrupole couplings", "method": {"name": "r²SCAN", "program": "our DFT code", "known_error": "In our tests on 74 crystals, 83 quadrupole couplings of various elements lay typically 10% from the measured ones, and within 25% four times in five, though small ones can be far off."}, "notes": ["The gradients are for atoms at rest. Vzz is the tensor's principal value of largest size. A coupling is the size of eQVzz/h, for the isotope's tabulated quadrupole moment Q (Stone, IAEA, INDC(NDS)-0833, 2021).", "Spin–orbit coupling is left out, which can move the gradients at and beside In. In our tests it moved some heavy elements' by next to nothing, and Bi's in Bi₂Se₃ by over half.", "The gradient at Pd is what is left of large parts that cancel. In our repeats of gradients over 0.3 × 10²¹ V/m² that passed our other checks, our DFT code's and VASP's sizes differed by over a quarter at 3 of 36 sites of Pd and 12 of 55 of Pt."], "caution": "Some of these results are doubtful; see the notes after them.", "values": {"sites": {"Ba": {"Vzz_1e21_V_per_m2": 7.58, "asymmetry": 0.91, "isotope": "137Ba", "quadrupole_coupling_size_MHz": 43.2, "highest_NQR_line_MHz": 24.5}, "Rh": {"Vzz_1e21_V_per_m2": -0.29, "asymmetry": 0.0}, "Pd": {"Vzz_1e21_V_per_m2": -1.19, "asymmetry": 0.0, "isotope": "105Pd", "quadrupole_coupling_size_MHz": 19.0, "highest_NQR_line_MHz": 5.7}, "In": {"Vzz_1e21_V_per_m2": 0.86, "asymmetry": 0.0, "Vzz_axis": "along c", "isotope": "115In", "quadrupole_coupling_size_MHz": 16.0, "highest_NQR_line_MHz": 2.66}}}, "structure": {"cell": {"a": 8.063, "c": 7.736}, "sites": [["Ba", "6l", 0.0212, 0.3231, 0.7729], ["Rh", "1a", 0, 0, 0], ["Pd", "1c", "1/3", "2/3", 0], ["In", "1f", "2/3", "1/3", 0.5]], "relaxed_in": "r²SCAN", "starting_structure": "a calculated one from the Alexandria database"}, "ground_state": {"method": "r²SCAN", "program": "our DFT code", "energy_above_hull_meV_per_atom": 58, "magnetic_order": "none"}, "notes_on_the_results": {"notes": ["By Löwdin's projections, In's p orbital along the axis of Vzz holds 0.80 electrons, and the two across it 0.81 each on average. These counts move charge from anions to cations, so they compare only between sites with like neighbours, and to about 0.03 electron. In our tests an imbalance of under 0.2 electron followed the gradient poorly.", "At Ba, Rh and Pd, a coarser mesh of k-points may change the gradient by up to a quarter, or by 0.04 × 10²¹ V/m² where it is small.", "Where the asymmetry is near 1, Vzz's sign and axis say little."]}, "run_times": {"this_property": ["Our DFT code, r²SCAN single point with electric field gradients, 2 runs (9 atoms): 22 s (576 k-points) and 36 s (1,100 k-points) on 16 vCPUs (AMD EPYC).", "Our DFT code, r²SCAN single point (9 atoms, 252 k-points): 41 s on 4 vCPUs (AMD EPYC).", "Together these used 18 vCPU-minutes."]}}